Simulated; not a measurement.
{"material": "amorphous SiO₂/largely crystalline HfO₂ with an oxide layer of 75% Mo and 25% Sc", "family": "dipole layers between amorphous silica and largely crystalline hafnia", "design": {"dopant": "Sc", "codopant": "Mo", "share": 75}, "added_cations_1e14_per_cm2": {"Mo": 5.44, "Sc": 1.81}, "method": "Learned potentials made this structure. NEP89 quenched the two films, and PET-MAD relaxed them, and then, with every mass set to 25 u, melted the middle of the stack at 5000 K, held it at 3200 K for 4.5 ps, cooled it to 1400 K in 9 ps and then to 100 K, and relaxed it. r²SCAN at 500 eV (PAW, Γ point, dipole correction) then relaxed it for up to 12 steps, towards 0.12 eV/Å. Atoms tagged 0 stayed where the potentials put them, and those tagged 2 moved as one body. The undoped stacks' and crystalline oxides' values were calculated beforehand in the DFT code, with the same PAW files. A threshold shift is the vacuum step of a blank, which is the same stack with a layer of HfO₂, less this stack's.", "check_against_measurements": "This method missed its check: for six elements, differences between mean shifts were 0.32 V off, where 0.25 was allowed and predicting no change gives 0.44. That supports a large change's direction, and not its size. The other quantities are unchecked. No measured shift was compared for Mo. Measured with Sc alone, in other stacks: −0.05 V for a whole film of its oxide, with fixed charge taken out (Adachi et al., ECS Transactions 11(4), 157, 2007).", "limits": "There is no silicon channel, gate metal or fixed charge, and the layer was put at the interface by hand. The potentials have no explicit long-range electrostatics. PET-MAD's energies favour large dipoles more than r²SCAN's do, so it probably exaggerates differences between layers. The slab's free faces can set its gap. The melt's height is fixed by an assumed volume for each oxide, which the added thickness mostly repeats.", "note": "This is one small glass. Its step scatters from glass to glass by 0.6 to 1.2 V, depending on the layer, so only the mean of many is a prediction. A state's shares are as the DFT code divides it among the atoms, and another division would give other shares.", "zero_of_the_shifts": "The blank only adds HfO₂ to HfO₂, which should shift nothing, yet its vacuum step lies 0.26 ± 0.05 V from that of the stack with no layer, for an unknown cause. So the zero of these shifts is unsure by about that much, and those from the blank were mostly more negative than the measured ones. This layer's mean shift is negative from the blank and positive from the stack with no layer, so the calculation doesn't show which way it moves a threshold.", "threshold_shift_of_all_cells_V": {"mean": -0.142, "standard_error": 0.07, "cells": 127, "mean_from_the_stack_with_no_layer": 0.121}, "r2SCAN": {"vacuum_step_hafnia_less_silica_eV": -1.056, "slab_gap_eV": 2.524, "highest_filled_state_shares": {"O": 0.95, "Si": 0.0, "Hf": 0.05, "Sc": 0.0, "Mo": 0.0}, "lowest_empty_state_shares": {"O": 0.39, "Si": 0.0, "Hf": 0.02, "Sc": 0.01, "Mo": 0.59}, "threshold_shift_V": -0.173, "largest_force_left_eV_per_angstrom": 0.107, "dopants": {"Mo": {"effective_coordination_number": 3.83, "oxygen_bond_angstrom": 1.775, "share_of_its_oxygens_on_Si": 0.08, "share_of_its_oxygens_on_Hf": 0.29}, "Sc": {"effective_coordination_number": 4.61, "oxygen_bond_angstrom": 2.077, "share_of_its_oxygens_on_Si": 0.3, "share_of_its_oxygens_on_Hf": 0.0}}, "Si_O_Si_bridges": 46, "oxygens_on_one_Si": 4, "O_O_bonds": 0}, "structure_from_the_learned_potentials": {"cell_angstrom": [10.5, 10.5, 30.0], "elements": "O Si O O Si Si O O O O O Si O Si O Si O O Si O O O O Si Si O Si O Si O Si O O O Si Si O O Si O O O Si O Si O Si Si Si O O O Si Si O O O Si O O O O O O O Si O O O O O O O O O Hf Hf O O O O O O O O Hf O O O O O O O Hf O O O O O O Hf Hf O O O O Hf O Hf Hf O O O Hf Hf O O O O Hf O O O Hf O Hf O O O Hf Hf Hf O Hf O Hf O Hf Hf Hf Hf O O Hf Sc O O Mo O O O O Sc O Mo O O O O O Mo O O O O Mo O O O O Mo Mo O", "tags": "10000011001001100010110110111100101010111001000100110000111000100000101021221112222212211222121221111221111112211112122111212222222222111122111111111111111111111111111111111", "positions_angstrom": [[8.371, 9.479, 9.477], [5.124, 1.172, 6.078], [5.323, 3.706, 8.416], [8.865, 1.651, 5.781], [7.66, 2.62, 6.3], [10.136, 1.412, 6.751], [10.125, 8.633, 16.716], [4.106, 0.378, 10.107], [8.237, 4.099, 6.047], [4.528, 6.225, 8.422], [0.027, 8.109, 12.39], [8.641, 9.618, 7.908], [7.549, 8.554, 5.056], [3.571, 1.929, 12.902], [3.73, 3.41, 12.269], [0.167, 6.698, 8.442], [8.772, 8.165, 7.206], [3.753, 8.69, 8.883], [3.0, 10.053, 9.257], [9.89, 0.076, 7.629], [10.175, 4.123, 9.965], [4.97, 1.11, 12.502], [0.75, 8.021, 7.646], [9.63, 7.223, 11.432], [9.168, 1.598, 11.845], [2.434, 0.303, 7.942], [7.265, 8.75, 10.39], [8.089, 7.866, 11.454], [3.021, 4.608, 11.42], [3.283, 4.388, 9.829], [5.025, 7.752, 8.466], [9.002, 6.321, 5.237], [6.156, 1.847, 10.158], [10.246, 2.674, 7.779], [1.255, 0.704, 11.112], [6.013, 2.256, 8.613], [10.381, 0.486, 11.925], [3.163, 4.462, 7.018], [10.198, 2.603, 9.419], [2.577, 7.067, 16.444], [7.943, 1.003, 12.682], [3.552, 1.296, 5.698], [1.809, 5.321, 6.716], [2.24, 4.654, 14.856], [9.44, 5.14, 6.266], [1.423, 5.681, 8.269], [2.34, 0.419, 6.332], [10.356, 4.368, 11.572], [8.935, 7.883, 5.597], [7.305, 10.165, 7.183], [1.766, 9.888, 10.299], [9.749, 3.064, 12.339], [4.047, 4.688, 8.41], [1.264, 8.144, 6.096], [5.156, 1.198, 7.716], [0.493, 4.634, 5.996], [6.219, 7.887, 9.542], [5.4, 0.692, 10.99], [8.983, 1.822, 10.202], [9.471, 5.82, 7.743], [0.996, 1.225, 5.926], [10.416, 8.448, 5.193], [9.52, 5.691, 11.964], [2.024, 6.709, 5.85], [6.22, 2.295, 5.588], [6.49, 9.203, 6.135], [7.465, 2.416, 7.904], [5.609, 8.139, 6.99], [10.217, 7.167, 9.908], [2.268, 9.375, 5.809], [1.056, 1.885, 9.994], [5.518, 10.246, 5.4], [4.376, 5.053, 24.894], [2.925, 5.132, 20.896], [6.86, 10.302, 23.126], [8.335, 3.302, 24.513], [9.348, 6.789, 20.81], [5.498, 8.54, 21.22], [0.298, 6.833, 19.382], [1.61, 3.299, 23.128], [4.378, 8.551, 24.891], [6.857, 3.303, 23.131], [9.582, 3.311, 22.926], [4.378, 1.552, 24.891], [1.009, 4.963, 17.392], [5.745, 5.053, 23.421], [4.335, 10.304, 22.934], [2.957, 1.504, 20.939], [8.206, 1.663, 21.114], [1.61, 6.799, 23.13], [1.936, 1.547, 24.941], [9.63, 1.554, 24.88], [6.193, 1.305, 17.605], [0.496, 5.05, 23.413], [0.112, 10.251, 19.32], [7.19, 8.554, 24.942], [1.935, 5.047, 24.943], [0.247, 1.537, 21.231], [2.902, 8.502, 21.055], [5.439, 3.417, 19.416], [1.484, 1.521, 19.441], [0.5, 8.548, 23.41], [4.331, 6.804, 22.935], [5.475, 5.176, 21.295], [8.259, 8.535, 21.03], [2.642, 3.292, 19.235], [6.786, 1.746, 19.592], [5.225, 9.844, 18.988], [6.848, 8.547, 19.557], [0.5, 1.548, 23.41], [7.19, 1.551, 24.941], [0.573, 2.324, 14.906], [5.465, 1.43, 21.135], [9.287, 10.379, 20.84], [3.988, 3.298, 20.768], [1.936, 8.55, 24.941], [2.611, 10.222, 19.234], [6.859, 6.802, 23.131], [1.612, 10.3, 23.124], [1.365, 4.921, 19.477], [5.352, 6.813, 19.202], [3.304, 1.844, 14.493], [9.628, 5.055, 24.887], [9.36, 3.311, 20.829], [9.63, 8.551, 24.882], [8.336, 6.8, 24.514], [4.33, 3.308, 22.936], [9.583, 6.803, 22.925], [7.188, 5.052, 24.944], [3.081, 3.298, 24.52], [8.336, 10.301, 24.511], [5.747, 1.552, 23.419], [9.586, 10.303, 22.925], [3.082, 10.298, 24.517], [0.233, 8.574, 21.305], [6.77, 5.051, 19.728], [4.713, 5.357, 17.107], [4.068, 6.821, 20.854], [3.082, 6.798, 24.52], [5.748, 8.553, 23.419], [4.061, 10.242, 20.71], [8.194, 5.057, 21.15], [0.228, 5.024, 21.233], [1.372, 8.617, 19.657], [7.008, 9.943, 13.474], [1.602, 1.512, 17.29], [7.294, 8.925, 17.451], [4.128, 6.876, 17.542], [3.716, 6.039, 11.855], [2.358, 1.153, 12.188], [7.926, 3.411, 19.259], [4.613, 6.257, 14.557], [0.382, 8.456, 14.23], [1.447, 4.615, 11.811], [1.426, 5.745, 15.854], [1.246, 10.19, 14.992], [0.118, 6.539, 14.953], [0.166, 3.256, 19.322], [5.306, 8.488, 13.126], [6.363, 10.242, 15.369], [4.053, 7.227, 13.304], [2.832, 6.935, 18.995], [7.73, 10.409, 19.488], [3.886, 0.209, 16.545], [2.495, 7.901, 13.797], [5.475, 10.312, 16.976], [7.883, 6.737, 19.287], [4.983, 8.218, 16.811], [8.677, 9.151, 14.465], [6.407, 9.898, 11.203], [1.751, 1.308, 15.522], [8.672, 9.488, 16.331], [8.981, 0.622, 16.619]]}, "structure_after_r2SCAN": {"cell_angstrom": [10.5, 10.5, 30.0], "elements": "O Si O O Si Si O O O O O Si O Si O Si O O Si O O O O Si Si O Si O Si O Si O O O Si Si O O Si O O O Si O Si O Si Si Si O O O Si Si O O O Si O O O O O O O Si O O O O O O O O O Hf Hf O O O O O O O O Hf O O O O O O O Hf O O O O O O Hf Hf O O O O Hf O Hf Hf O O O Hf Hf O O O O Hf O O O Hf O Hf O O O Hf Hf Hf O Hf O Hf O Hf Hf Hf Hf O O Hf Sc O O Mo O O O O Sc O Mo O O O O O Mo O O O O Mo O O O O Mo Mo O", "tags": "10000011001001100010110110111100101010111001000100110000111000100000101021221112222212211222121221111221111112211112122111212222222222111122111111111111111111111111111111111", "positions_angstrom": [[8.385, 9.472, 9.473], [5.124, 1.172, 6.078], [5.323, 3.706, 8.416], [8.865, 1.651, 5.781], [7.66, 2.62, 6.3], [10.136, 1.412, 6.751], [10.347, 8.704, 16.496], [4.148, 0.387, 10.084], [8.237, 4.099, 6.047], [4.528, 6.225, 8.422], [0.116, 8.122, 12.347], [8.641, 9.618, 7.908], [7.549, 8.554, 5.056], [3.647, 2.004, 12.859], [3.796, 3.484, 12.235], [0.167, 6.698, 8.442], [8.772, 8.165, 7.206], [3.753, 8.69, 8.883], [3.023, 10.066, 9.256], [9.89, 0.076, 7.629], [10.193, 4.147, 9.96], [5.01, 1.152, 12.466], [0.75, 8.021, 7.646], [9.665, 7.252, 11.436], [9.214, 1.626, 11.841], [2.434, 0.303, 7.942], [7.279, 8.75, 10.382], [8.122, 7.92, 11.483], [3.039, 4.647, 11.386], [3.263, 4.38, 9.803], [5.025, 7.752, 8.466], [9.002, 6.321, 5.237], [6.188, 1.864, 10.152], [10.246, 2.674, 7.779], [1.307, 0.76, 11.109], [6.013, 2.256, 8.613], [10.444, 0.538, 11.931], [3.163, 4.462, 7.018], [10.23, 2.626, 9.417], [2.809, 7.029, 16.322], [7.994, 1.002, 12.653], [3.552, 1.296, 5.698], [1.809, 5.321, 6.716], [2.391, 4.669, 14.678], [9.44, 5.14, 6.266], [1.423, 5.681, 8.269], [2.34, 0.419, 6.332], [10.377, 4.4, 11.566], [8.935, 7.883, 5.597], [7.305, 10.165, 7.183], [1.81, 9.927, 10.322], [9.775, 3.099, 12.335], [4.047, 4.688, 8.41], [1.264, 8.144, 6.096], [5.156, 1.198, 7.716], [0.493, 4.634, 5.996], [6.222, 7.883, 9.55], [5.435, 0.706, 10.972], [9.026, 1.836, 10.2], [9.471, 5.82, 7.743], [0.996, 1.225, 5.926], [10.416, 8.448, 5.193], [9.536, 5.72, 11.961], [2.024, 6.709, 5.85], [6.22, 2.295, 5.588], [6.49, 9.203, 6.135], [7.465, 2.416, 7.904], [5.609, 8.139, 6.99], [10.199, 7.177, 9.894], [2.268, 9.375, 5.809], [1.097, 1.919, 9.976], [5.518, 10.246, 5.4], [4.649, 5.041, 24.725], [3.205, 5.114, 20.743], [7.134, 10.29, 22.958], [8.608, 3.29, 24.344], [9.631, 6.779, 20.642], [5.771, 8.514, 21.061], [0.58, 6.827, 19.21], [1.884, 3.287, 22.959], [4.651, 8.539, 24.722], [7.131, 3.291, 22.962], [9.856, 3.299, 22.757], [4.652, 1.54, 24.722], [1.239, 4.922, 17.247], [6.019, 5.041, 23.252], [4.609, 10.292, 22.765], [3.23, 1.495, 20.808], [8.474, 1.662, 20.933], [1.884, 6.787, 22.961], [2.209, 1.535, 24.772], [9.904, 1.542, 24.711], [6.304, 1.254, 17.497], [0.77, 5.037, 23.244], [0.365, 10.228, 19.163], [7.463, 8.541, 24.773], [2.208, 5.035, 24.774], [0.51, 1.522, 21.073], [3.173, 8.478, 20.891], [5.724, 3.418, 19.264], [1.751, 1.516, 19.322], [0.773, 8.536, 23.241], [4.605, 6.792, 22.766], [5.759, 5.173, 21.128], [8.534, 8.519, 20.87], [2.927, 3.272, 19.079], [7.062, 1.757, 19.406], [5.421, 9.697, 18.802], [7.118, 8.512, 19.404], [0.774, 1.536, 23.241], [7.464, 1.539, 24.772], [0.669, 2.403, 14.877], [5.737, 1.398, 20.936], [9.538, 10.364, 20.674], [4.27, 3.281, 20.606], [2.209, 8.538, 24.772], [2.875, 10.224, 19.1], [7.133, 6.79, 22.962], [1.886, 10.288, 22.956], [1.652, 4.907, 19.321], [5.631, 6.77, 19.014], [3.426, 1.928, 14.458], [9.902, 5.042, 24.718], [9.63, 3.306, 20.661], [9.904, 8.539, 24.713], [8.61, 6.788, 24.345], [4.604, 3.295, 22.767], [9.856, 6.791, 22.756], [7.462, 5.04, 24.775], [3.354, 3.286, 24.351], [8.61, 10.288, 24.342], [6.021, 1.539, 23.25], [9.859, 10.291, 22.756], [3.356, 10.286, 24.348], [0.506, 8.56, 21.137], [7.061, 5.04, 19.565], [4.91, 5.266, 16.951], [4.35, 6.8, 20.692], [3.356, 6.786, 24.351], [6.022, 8.54, 23.25], [4.321, 10.221, 20.563], [8.469, 5.043, 20.991], [0.506, 5.024, 21.064], [1.645, 8.607, 19.498], [7.159, 9.861, 13.379], [1.83, 1.494, 17.188], [7.534, 8.873, 17.323], [4.396, 6.808, 17.383], [3.738, 6.091, 11.753], [2.407, 1.246, 12.173], [8.215, 3.407, 19.074], [4.754, 6.217, 14.409], [0.53, 8.487, 14.186], [1.47, 4.649, 11.794], [1.623, 5.746, 15.726], [1.385, 10.27, 14.823], [0.289, 6.548, 14.879], [0.451, 3.249, 19.171], [5.427, 8.471, 13.017], [6.591, 10.174, 15.278], [4.159, 7.23, 13.21], [3.118, 6.897, 18.842], [7.951, 10.391, 19.345], [4.065, 0.078, 16.377], [2.625, 7.913, 13.759], [5.642, 10.231, 16.866], [8.172, 6.723, 19.126], [5.261, 8.124, 16.603], [8.852, 9.154, 14.331], [6.443, 9.923, 11.168], [1.871, 1.367, 15.417], [8.841, 9.517, 16.184], [9.096, 0.656, 16.497]]}, "run_times": ["melt and quench of 2 cells with the learned potential PET-MAD, 64 runs (173 atoms): 3,276 to 6,754 s each on 4 vCPUs (AMD EPYC).", "r²SCAN relaxation, 128 runs (173 atoms): 110 to 1,056 s each on 16 vCPUs (AMD EPYC, Intel Xeon).", "HSE06 single point, 4 runs (173 atoms): 512 to 878 s each on 16 vCPUs (AMD EPYC, Intel Xeon)."]}